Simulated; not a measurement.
{"formula": "La11Fe4Ge6", "space_group": "C2/m", "property": "electric field gradients and quadrupole couplings", "method": {"name": "r²SCAN", "program": "dft", "known_error": "In our tests on 74 crystals, none a known magnet or with a U, 83 quadrupole couplings lay typically 10% from the measured ones, but small ones can be far off, and in four salts with nearly degenerate d orbitals Fe's Mössbauer splittings were mostly 1.6 to 3 times too large."}, "notes": ["The gradients are for atoms at rest. Vzz is the tensor's principal value of largest size. A coupling is the size of eQVzz/h, for the isotope's tabulated quadrupole moment Q (Stone, IAEA, INDC(NDS)-0833, 2021). A site's number counts its element's sites in the structure's order.", "The gradients are those of the magnetic state, whose order, uneven filling of the orbitals or slight distortion can give a site a gradient or an asymmetry that the structure's symmetry forbids. Where it makes a site's atoms differ, the largest is given. An NQR line leaves out the hyperfine field of that order, which would split it.", "The remaining notes are on the crystal's structure and ground state.", "r²SCAN puts the magnetic metals Cr, Fe and Co too low in energy beside many of their compounds, so one that has been made can seem unstable, most of all where that element is among its competing phases.", "r²SCAN can give a metal moments that are too large, or that the real one lacks, and can choose the wrong order."], "caution": "Some of these results are doubtful; see the notes after them.", "values": {"sites": {"La1": {"Vzz_1e21_V_per_m2": 30.9, "asymmetry": 0.08, "Vzz_axis": "at 88° to its shortest bond (to Ge)", "isotope": "139La", "quadrupole_coupling_size_MHz": 154, "highest_NQR_line_MHz": 32.9}, "La2": {"Vzz_1e21_V_per_m2": 9.03, "asymmetry": 0.1, "Vzz_axis": "at 31° to its shortest bond (to Fe)", "isotope": "139La", "quadrupole_coupling_size_MHz": 45.0, "highest_NQR_line_MHz": 9.63}, "La3": {"Vzz_1e21_V_per_m2": 15.4, "asymmetry": 0.12, "Vzz_axis": "at 21° to its shortest bond (to Fe)", "isotope": "139La", "quadrupole_coupling_size_MHz": 76.6, "highest_NQR_line_MHz": 16.4}, "La4": {"Vzz_1e21_V_per_m2": 6.78, "asymmetry": 0.47, "Vzz_axis": "towards a neighbouring Ge", "isotope": "139La", "quadrupole_coupling_size_MHz": 33.8, "highest_NQR_line_MHz": 7.07}, "La5": {"Vzz_1e21_V_per_m2": -2.64, "asymmetry": 0.59, "Vzz_axis": "along a", "isotope": "139La", "quadrupole_coupling_size_MHz": 13.1, "highest_NQR_line_MHz": 2.71}, "La6": {"Vzz_1e21_V_per_m2": 7.59, "asymmetry": 0.92, "Vzz_axis": "along b", "isotope": "139La", "quadrupole_coupling_size_MHz": 37.8, "highest_NQR_line_MHz": 7.37}, "Fe1": {"Vzz_1e21_V_per_m2": 5.07, "asymmetry": 0.43}, "Fe2": {"Vzz_1e21_V_per_m2": 8.24, "asymmetry": 0.59}, "Ge1": {"Vzz_1e21_V_per_m2": 2.09, "asymmetry": 0.33, "isotope": "73Ge", "quadrupole_coupling_size_MHz": 9.91, "highest_NQR_line_MHz": 1.64}, "Ge2": {"Vzz_1e21_V_per_m2": -2.02, "asymmetry": 0.45, "isotope": "73Ge", "quadrupole_coupling_size_MHz": 9.58, "highest_NQR_line_MHz": 1.57}, "Ge3": {"Vzz_1e21_V_per_m2": 4.3, "asymmetry": 0.44, "isotope": "73Ge", "quadrupole_coupling_size_MHz": 20.4, "highest_NQR_line_MHz": 3.34}}}, "structure": {"cell": {"a": 18.674, "b": 4.41, "c": 14.311, "beta": 105.45}, "sites": [["La", "2a", 0, 0, 0], ["La", "4i", 0.0964, 0, 0.2832], ["La", "4i", 0.1379, 0, 0.8468], ["La", "4i", 0.2195, 0, 0.603], ["La", "4i", 0.3414, 0, 0.8971], ["La", "4i", 0.4504, 0, 0.37], ["Fe", "4i", 0.0579, 0, 0.4781], ["Fe", "4i", 0.2476, 0, 0.041], ["Ge", "4i", 0.2646, 0, 0.2314], ["Ge", "4i", 0.3735, 0, 0.5454], ["Ge", "4i", 0.4885, 0, 0.1505]], "relaxed_in": "r²SCAN", "starting_structure": "a guess, made by putting other elements into another crystal's structure, and relaxing or resizing it with learned potentials"}, "ground_state": {"method": "r²SCAN", "program": "dft", "energy_above_hull_meV_per_atom": 85, "magnetic_order": "ferrimagnetic"}, "notes_on_the_results": {"notes": ["At Fe1, Fe2, Ge1, Ge2 and Ge3, a coarser mesh of k-points may change the gradient by up to a quarter, or by 0.04 × 10²¹ V/m² where it is small.", "Where the asymmetry is near 1, Vzz's sign and axis say little."]}, "run_times": {"this_property": ["r²SCAN single point with electric field gradients, 2 runs (21 atoms, spin-polarised): 4.3 min (192 k-points) and 6.3 min (400 k-points) on 16 vCPUs (Intel Xeon)."]}}